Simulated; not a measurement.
{"formula": "Lu(SeO3)F", "space_group": "P2_1/m", "property": "spin–orbit splittings at the band edges", "method": {"name": "r²SCAN with spin–orbit coupling", "program": "dft", "known_error": "In our tests on 11 semiconductors with no atom heavier than tellurium, r²SCAN's split-off energies were typically 5% under the measured ones (in Carrier and Wei, arXiv:cond-mat/0403409), while its gaps are usually too narrow, and its spin splittings have had only one test against measurement (Sakano et al., arXiv:1205.3005)."}, "notes": ["The bands, and so the gap, were made self-consistent with spin–orbit coupling, with no atom moved.", "The crystal has an inversion, which with time reversal keeps every level twofold, so no band's spins are split.", "r²SCAN puts lutetium's filled 4f level too high, so it may form the valence top here or mix into it, where a real crystal's doesn't.", "Coordinates of k are in the reciprocal axes of the conventional cell.", "The remaining notes are on the crystal's structure and ground state.", "The gap in r²SCAN is typically 20 to 30% too narrow, by our tests."], "values": {"r²SCAN_gap_without_the_coupling_eV": 4.34, "r²SCAN_gap_with_the_coupling_eV": 4.33, "valence_top_at": "near k = (0.5, 0.25, 0)", "conduction_bottom_at": "zone-boundary point k = (0.5, 0, −0.5)", "valence_spin_splitting_meV": 0, "valence_spin_splitting_coefficient_α_eV_Å": 0, "conduction_spin_splitting_meV": 0, "conduction_spin_splitting_coefficient_α_eV_Å": 0}, "structure": {"cell": {"a": 4.304, "b": 6.89, "c": 6.485, "beta": 95.08}, "sites": [["Lu", "2e", 0.0382, 0.25, 0.129], ["Se", "2e", 0.8181, 0.25, 0.6472], ["O", "2e", 0.0809, 0.25, 0.4732], ["O", "4f", 0.0499, 0.5725, 0.1796], ["F", "2e", 0.5372, 0.25, 0.1368]], "relaxed_in": "r²SCAN", "starting_structure": "a calculated one from the Materials Project"}, "ground_state": {"method": "r²SCAN", "program": "dft", "energy_above_hull_meV_per_atom": 2, "magnetic_order": "none"}, "notes_on_the_results": {"notes": ["Without the coupling, neither edge is a threefold level that lies clear of the other bands, so no split-off energy is given."]}, "run_times": {"this_property": ["r²SCAN+SOC single point with band energies (12 atoms, 48 k-points, with a search for the band edges over many further k-points): 16 s on 16 vCPUs (AMD EPYC)."]}}